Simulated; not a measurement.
{"formula": "KNaS", "space_group": "Pnma", "property": "self-trapping of a carrier as a small polaron", "of": {"carrier": "electron"}, "method": {"name": "r²SCAN supercell at one k-point, searched from several distortions in PBEsol, with the carrier's self-interaction avoided by taking its energy from an orbital of the distorted, neutral cell and its forces from a run with a twentieth of it", "program": "VASP 6.6.1, with our DFT code for the permittivities", "known_error": "In 34 cases in oxides and halides, of which only three were free holes, it agreed with measurement on whether a carrier traps itself."}, "notes": ["A starting distortion around a single atom was calculated for K and Na, and for no other element.", "The remaining notes are on the crystal's structure and ground state.", "The gap in r²SCAN is typically 20 to 30% too narrow, by our tests."], "values": {"trapping_energy_eV": 0.0}, "structure": {"cell": {"a": 7.783, "b": 4.632, "c": 8.297}, "sites": [["K", "4c", 0.0121, 0.25, 0.1845], ["Na", "4c", 0.146, 0.25, 0.5757], ["S", "4c", 0.282, 0.25, 0.8953]], "relaxed_in": "r²SCAN", "starting_structure": "a calculated one from the Materials Project"}, "ground_state": {"method": "r²SCAN", "program": "our DFT code", "energy_above_hull_meV_per_atom": 0, "magnetic_order": "none"}, "notes_on_the_results": {"notes": ["The supercell has 48 atoms, and its images lie 11.4 Å apart. In that cell, at one mean-value k-point, away from Γ, VASP relaxed three starting distortions with PBEsol, in which none bound the electron, and then the likeliest of them with r²SCAN. In r²SCAN, at that k-point, the undistorted cell's lowest empty orbital is 55% on K, 32% on S and 13% on Na, counting only what lies within spheres about the atoms, which would miss much of it if it is s-like.", "No self-trapped electron was found. From the likeliest starting structure it spread too far to count as localised in both functionals, even when the forces that it exerts on the atoms were artificially increased. So the trapping energy is given as 0. A large polaron, wider than the cell, isn't ruled out."]}, "run_times": {"this_property": ["Our DFT code, r²SCAN single point (12 atoms, 45 k-points): 6 s on 4 vCPUs (Intel Xeon Platinum 8488C).", "Our DFT code, r²SCAN DFPT Γ-point phonons, permittivity and Born charges with their ground state (12 atoms, 45 k-points, further k-points of its own for the field's response): 42 s on 4 vCPUs (AMD EPYC 9R45)."]}}